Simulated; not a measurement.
{"conductor": "Ir (fcc)", "space_group": "Fm-3m (225)", "shape": "a free-standing (100) film", "atoms_in_the_bare_cut's_repeat": "Ir2", "nominal_thickness_nm_at_r²SCAN's_lattice": 0.39, "series": ["The (100) films of Ir (fcc)"], "about": "The ballistic conductance counts the channels that are open along the current, with the atoms at rest. It's the most that this perfect periodic structure could pass, with ideal contacts, and isn't a resistivity: a real line conducts far less once it's longer than a mean free path, and roughness can scatter its surface's states most.", "method": "Plane-wave PAW DFT in VASP, in r²SCAN, PBEsol, RPBE and PBEsol+SOC, at 450 eV, with the datasets Ir, about 15 Å of vacuum and no dipole correction. The structure is r²SCAN's, and in PBEsol and RPBE it's scaled evenly to that method's own bulk volume, without being relaxed again. PBEsol+SOC adds spin–orbit coupling to PBEsol's converged potential, without further self-consistency. The self-consistent run, which gives the work function, has a Gaussian smearing of 0.06 eV, and k-points that span 60 Å or more. In its fixed potential we took the bands and their slopes at 1201 k-points in r²SCAN, on a mesh that is 3 times as fine near the Fermi level. Our own script then continued each level linearly across its cell of that mesh, found the chemical potential at 300 K, and averaged the number of open channels over the electrons' energies. The bulk's values are calculated likewise, along the same direction. The nominal thickness is that of a layer that holds the conductor's atoms at the bulk's mean volume for an atom. The excess energy is at 0 K, over as much of the bulk crystal as its atoms make. 1 fΩ m² is 10⁻¹⁵ Ω m², and one quantum is 77.5 µS.", "structure_found_by": "It's a flat cut through the crystal. It keeps r²SCAN's bulk lattice along its plane, in the shortest repeat. PBEsol relaxed all its atoms, both as cut and from a shaken start with no symmetry. The shaken one ended no lower, to within 3 meV, so r²SCAN then relaxed the other. Longer repeats and other packings weren't searched, so it needn't be the lowest form, and a real film might reconstruct or break up. r²SCAN's relaxation has 0.1 eV of smearing, and k-points that span 40 Å or more. With those it also tried a start with parallel moments and one with mixed signs. The cell is 0.038 eV lower with moments, so it was relaxed again with them, and the other methods start from those. Each method's final run also started from larger moments, whose state is taken, with no further relaxation, if it's over 3 meV lower. Another magnetic order may be lower still.", "tests": "Our sums gave free electrons' exact conductance within 1% in one, two and three dimensions, but they can miscount at a node or a small gap, usually upwards, unless the mesh there is very fine. Several metals' bulk conductances are within about 1% of those that a second code, our DFT code, gave by another method, and CoSi's and CuAl2's within 3%. A finer mesh moved most tested bulks' by at most about 1%. In seven films, of Cu, Ru, Mo, NiAl, MoP, CoSi and NbAs, a cutoff of 600 eV, 5 Å more vacuum, denser k-points or a finer mesh for the bands moved r²SCAN's conductance by at most 1.1%, its excess energy by 0.4% and its work function by 0.03 eV (0.7%). ", "lab_check": "The conductance hasn't been checked against measurements. The work functions missed our check, on 24 clean faces of ten elements, in films of 1.5 nm or more, against Derry, Kern and Worth's recommended values (as arXiv:1902.07811 quotes them). On average r²SCAN's were 0.28 eV (5.9%) off, PBEsol's 0.20 eV (4.2%) and RPBE's 0.41 eV (8.7%), mostly too low, where our mark was 5%. Their changes between faces were 38 to 43% off, against a mark of 35%, though about 89% had the right sign.", "doubts": ["Some of these results are doubtful; see the notes after them."], "results": {"r²SCAN": {"ballistic_conductance_along": {"[011]": {"in_quanta_of_2e2_over_h_per_nm_of_width": 10.2, "per_area_of_the_cross_section_per_fOhm_m2": 2.05, "the_bulk's_per_fOhm_m2": 2.01, "over_the_bulk's": 1.02, "quanta_with_the_chemical_potential_shifted_by_eV": {"-0.2": 10.5, "-0.1": 10.6, "+0.1": 9.71, "+0.2": 9.23}, "percent_in_the_up_spin": 42, "conductivity_over_the_bulk's_if_all_states_had_one_lifetime": 0.756}, "[001]": {"in_quanta_of_2e2_over_h_per_nm_of_width": 10.8, "per_area_of_the_cross_section_per_fOhm_m2": 2.16, "the_bulk's_per_fOhm_m2": 2.02, "over_the_bulk's": 1.07, "quanta_with_the_chemical_potential_shifted_by_eV": {"-0.2": 10.7, "-0.1": 11.0, "+0.1": 10.2, "+0.2": 9.55}, "percent_in_the_up_spin": 41, "conductivity_over_the_bulk's_if_all_states_had_one_lifetime": 0.756}}, "density_of_states_at_the_chemical_potential_per_eV_and_atom_of_the_conductor": 1.3, "the_bulk's_density_of_states": 0.876, "work_function_eV": 5.7, "excess_energy_eV_per_atom": 1.429, "excess_energy_per_nominal_surface_J_m2": 3.08, "moments_in_the_atoms'_spheres_muB": {"least": 0.45, "most": 0.45, "sum": 0.9}}, "PBEsol": {"lengths_scaled_by": 0.9951, "ballistic_conductance_along": {"[011]": {"in_quanta_of_2e2_over_h_per_nm_of_width": 12.3, "per_area_of_the_cross_section_per_fOhm_m2": 2.49, "the_bulk's_per_fOhm_m2": 2.04, "over_the_bulk's": 1.22, "quanta_with_the_chemical_potential_shifted_by_eV": {"-0.2": 11.9, "-0.1": 11.8, "+0.1": 11.7, "+0.2": 9.74}, "conductivity_over_the_bulk's_if_all_states_had_one_lifetime": 0.71}, "[001]": {"in_quanta_of_2e2_over_h_per_nm_of_width": 12.4, "per_area_of_the_cross_section_per_fOhm_m2": 2.52, "the_bulk's_per_fOhm_m2": 2.06, "over_the_bulk's": 1.22, "quanta_with_the_chemical_potential_shifted_by_eV": {"-0.2": 12.7, "-0.1": 12.4, "+0.1": 11.9, "+0.2": 10.0}, "conductivity_over_the_bulk's_if_all_states_had_one_lifetime": 0.71}}, "density_of_states_at_the_chemical_potential_per_eV_and_atom_of_the_conductor": 2.13, "the_bulk's_density_of_states": 0.895, "work_function_eV": 5.84, "excess_energy_eV_per_atom": 1.513, "excess_energy_per_nominal_surface_J_m2": 3.3, "moments_in_the_atoms'_spheres_muB": "none"}, "RPBE": {"lengths_scaled_by": 1.0091, "ballistic_conductance_along": {"[011]": {"in_quanta_of_2e2_over_h_per_nm_of_width": 10.7, "per_area_of_the_cross_section_per_fOhm_m2": 2.14, "the_bulk's_per_fOhm_m2": 1.99, "over_the_bulk's": 1.07, "quanta_with_the_chemical_potential_shifted_by_eV": {"-0.2": 11.9, "-0.1": 11.9, "+0.1": 10.4, "+0.2": 10.2}, "percent_in_the_up_spin": 46, "conductivity_over_the_bulk's_if_all_states_had_one_lifetime": 0.727}, "[001]": {"in_quanta_of_2e2_over_h_per_nm_of_width": 11.4, "per_area_of_the_cross_section_per_fOhm_m2": 2.26, "the_bulk's_per_fOhm_m2": 2.01, "over_the_bulk's": 1.13, "quanta_with_the_chemical_potential_shifted_by_eV": {"-0.2": 12.2, "-0.1": 12.5, "+0.1": 10.8, "+0.2": 10.5}, "percent_in_the_up_spin": 45, "conductivity_over_the_bulk's_if_all_states_had_one_lifetime": 0.727}}, "density_of_states_at_the_chemical_potential_per_eV_and_atom_of_the_conductor": 1.63, "the_bulk's_density_of_states": 0.967, "work_function_eV": 5.54, "excess_energy_eV_per_atom": 1.238, "excess_energy_per_nominal_surface_J_m2": 2.62, "moments_in_the_atoms'_spheres_muB": {"least": 0.29, "most": 0.29, "sum": 0.58}}, "PBEsol+SOC": {"lengths_scaled_by": 0.9951, "ballistic_conductance_along": {"[011]": {"in_quanta_of_2e2_over_h_per_nm_of_width": 10.2, "per_area_of_the_cross_section_per_fOhm_m2": 2.07, "the_bulk's_per_fOhm_m2": 1.94, "over_the_bulk's": 1.07, "quanta_with_the_chemical_potential_shifted_by_eV": {"-0.2": 9.93, "-0.1": 10.8, "+0.1": 9.91, "+0.2": 8.82}, "conductivity_over_the_bulk's_if_all_states_had_one_lifetime": 0.576}, "[001]": {"in_quanta_of_2e2_over_h_per_nm_of_width": 10.1, "per_area_of_the_cross_section_per_fOhm_m2": 2.05, "the_bulk's_per_fOhm_m2": 1.95, "over_the_bulk's": 1.05, "quanta_with_the_chemical_potential_shifted_by_eV": {"-0.2": 10.0, "-0.1": 10.7, "+0.1": 9.75, "+0.2": 8.89}, "conductivity_over_the_bulk's_if_all_states_had_one_lifetime": 0.576}}, "density_of_states_at_the_chemical_potential_per_eV_and_atom_of_the_conductor": 1.81, "the_bulk's_density_of_states": 0.91}}, "agreement_on_the_conductance_per_area": {"[011]": {"range_across_methods_as_percent_of_their_mean": 20, "it_is": "within 3% of the bulk's in at least one method"}, "[001]": {"range_across_methods_as_percent_of_their_mean": 21, "it_is": "above the bulk's in every method"}}, "inside_the_film": {"about": "In r²SCAN. The shares of the conductance along [011] weigh each state by its projections on the atoms' spheres, which favour d orbitals.", "layers": 2, "spacings_of_the_top_layers_in_the_bulk_and_here_A": [[1.926, 1.738]], "percent_of_the_conductance_by_layer_from_the_top": [["Ir", 50.0], ["Ir", 50.0]]}, "structure_in_r²SCAN": {"repeat_A": [[2.724, 0.0, 0.0], [0.0, 2.724, 0.0]], "currents'_directions": {"[011]": [1.0, 0.0, 0.0], "[001]": [0.707, 0.707, 0.0]}, "atoms_A": [["Ir", 1.362, 1.362, 7.581], ["Ir", 0.0, 0.0, 9.319]], "their_moments_muB": [0.42, 0.42]}, "notes_on_the_results": {"doubts": ["The density hadn't fully settled in the relaxation's last step, so the structure and the moments that are listed with it are less sure.", "It has moments in r²SCAN, unlike the bulk in these runs. r²SCAN tends to overestimate a metal's moments, so they may be too large or spurious.", "The methods differ by over half on the largest moment, which is part of their spread."]}, "run_times": ["r²SCAN relaxation of a bulk crystal, in VASP, 2 runs (1 atoms): 13 to 29 s each on 16 vCPUs (AMD EPYC).", "r²SCAN bands of a bulk crystal, in VASP (1 atoms): 200 s on 16 vCPUs (AMD EPYC).", "PBEsol relaxation of a bulk crystal, in VASP, 2 runs (1 atoms): 6 to 26 s each on 16 vCPUs (AMD EPYC).", "PBEsol bands of a bulk crystal, in VASP (1 atoms): 95 s on 16 vCPUs (AMD EPYC).", "RPBE relaxation of a bulk crystal, in VASP, 2 runs (1 atoms): 7 to 15 s each on 16 vCPUs (AMD EPYC).", "RPBE bands of a bulk crystal, in VASP (1 atoms): 379 s on 16 vCPUs (AMD EPYC).", "PBEsol bands with spin–orbit coupling of a bulk crystal, in VASP (1 atoms): 740 s on 16 vCPUs (AMD EPYC).", "PBEsol relaxation of a film, in VASP, 2 runs (2 atoms): 40 to 45 s each on 16 vCPUs (AMD EPYC).", "r²SCAN relaxation of a film, in VASP, 2 runs (2 atoms): 51 to 203 s each on 16 vCPUs (AMD EPYC).", "r²SCAN single point of a film, in VASP, 3 runs (2 atoms): 50 to 141 s each on 16 vCPUs (AMD EPYC, Intel Xeon).", "r²SCAN bands of a film, in VASP (2 atoms): 988 s on 16 vCPUs (AMD EPYC).", "r²SCAN single point of a bulk crystal, in VASP (1 atoms): 42 s on 16 vCPUs (Intel Xeon).", "PBEsol bands of a film, in VASP (2 atoms): 275 s on 16 vCPUs (Intel Xeon).", "PBEsol single point of a film, in VASP (2 atoms): 65 s on 16 vCPUs (AMD EPYC).", "PBEsol single point of a bulk crystal, in VASP (1 atoms): 30 s on 16 vCPUs (Intel Xeon).", "RPBE bands of a film, in VASP (2 atoms): 380 s on 16 vCPUs (AMD EPYC).", "RPBE single point of a film, in VASP (2 atoms): 39 s on 16 vCPUs (AMD EPYC).", "RPBE single point of a bulk crystal, in VASP (1 atoms): 15 s on 16 vCPUs (AMD EPYC).", "PBEsol bands with spin–orbit coupling of a film, in VASP (2 atoms): 1,161 s on 16 vCPUs (AMD EPYC)."]}